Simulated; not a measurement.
{"formula": "CaCoGe3", "space_group": "Cmmm", "property": "electric field gradients and quadrupole couplings", "method": {"name": "r²SCAN", "program": "dft", "known_error": "In our tests on 74 crystals, none a known magnet or with a U, 83 quadrupole couplings lay typically 10% from the measured ones, but small ones can be far off, and in four salts with nearly degenerate d orbitals Fe's Mössbauer splittings were mostly 1.6 to 3 times too large."}, "notes": ["The gradients are for atoms at rest. Vzz is the tensor's principal value of largest size. A coupling is the size of eQVzz/h, for the isotope's tabulated quadrupole moment Q (Stone, IAEA, INDC(NDS)-0833, 2021). A site's number counts its element's sites in the structure's order.", "The gradients are those of the magnetic state, whose order, uneven filling of the orbitals or slight distortion can give a site a gradient or an asymmetry that the structure's symmetry forbids. Where it makes a site's atoms differ, the largest is given. An NQR line leaves out the hyperfine field of that order, which would split it.", "The remaining notes are on the crystal's structure and ground state.", "r²SCAN puts the magnetic metals Cr, Fe and Co too low in energy beside many of their compounds, so one that has been made can seem unstable, most of all where that element is among its competing phases.", "r²SCAN can give a metal moments that are too large, or that the real one lacks, and can choose the wrong order."], "caution": "Some of these results are doubtful; see the notes after them.", "structure": {"cell": {"a": 4.07, "b": 21.538, "c": 4.209}, "sites": [["Ca", "4i", 0, 0.1692, 0], ["Co", "4j", 0, 0.3927, 0.5], ["Ge", "4i", 0, 0.4424, 0], ["Ge", "4j", 0, 0.0579, 0.5], ["Ge", "4j", 0, 0.2858, 0.5]], "relaxed_in": "r²SCAN", "starting_structure": "a calculated one, made by putting other elements into a structure from the Materials Project or the Crystallography Open Database and relaxing it with the learned potential PET-OMat"}, "values": {"sites": {"Ca": {"Vzz_1e21_V_per_m2": 0.87, "asymmetry": 0.44, "isotope": "43Ca", "quadrupole_coupling_size_MHz": 0.858, "highest_NQR_line_MHz": 0.18}, "Co": {"Vzz_1e21_V_per_m2": -3.97, "asymmetry": 0.56, "Vzz_axis": "along b (towards a neighbouring Ge)", "isotope": "59Co", "quadrupole_coupling_size_MHz": 40.3, "highest_NQR_line_MHz": 8.35}, "Ge1": {"Vzz_1e21_V_per_m2": 14.9, "asymmetry": 0.04, "isotope": "73Ge", "quadrupole_coupling_size_MHz": 70.4, "highest_NQR_line_MHz": 11.7}, "Ge2": {"Vzz_1e21_V_per_m2": 17.4, "asymmetry": 0.15, "isotope": "73Ge", "quadrupole_coupling_size_MHz": 82.3, "highest_NQR_line_MHz": 13.7}, "Ge3": {"Vzz_1e21_V_per_m2": 7.58, "asymmetry": 0.52, "isotope": "73Ge", "quadrupole_coupling_size_MHz": 35.9, "highest_NQR_line_MHz": 5.86}}}, "ground_state": {"method": "r²SCAN", "program": "dft", "energy_above_hull_meV_per_atom": 35, "magnetic_order": "antiferromagnetic", "kind_of_order_is_decided_in_this_method": false}, "notes_on_the_results": {"notes": ["By Löwdin's projections, Co's d orbitals hold 8.01 electrons, and dxy + dx²−y² − (dxz + dyz)/2 − dz² is −0.12, with z along the axis of Vzz. These counts move charge from anions to cations, so they compare only between sites with like neighbours, and to about 0.03 electron. A positive imbalance makes Vzz more positive, but uneven p orbitals, which aren't counted, often outweigh it.", "At Ca, Ge1, Ge2 and Ge3, a coarser mesh of k-points may change the gradient by up to a quarter, or by 0.04 × 10²¹ V/m² where it is small.", "The remaining notes are on the crystal's structure and ground state.", "The magnetic order is undecided, since the lowest states are too close to rank with confidence."]}, "run_times": {"this_property": ["r²SCAN single point with electric field gradients, 2 runs (20 atoms, spin-polarised): 1.8 min (240 k-points) and 2.8 min (504 k-points) on 16 vCPUs (AMD EPYC).", "r²SCAN single point (20 atoms, 240 k-points, spin-polarised): 91 s on 16 vCPUs (AMD EPYC).", "Together these used 98 vCPU-minutes."]}}